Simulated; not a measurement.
{"material": "amorphous SiO₂/largely crystalline HfO₂ with an oxide layer of Nd", "family": "dipole layers between amorphous silica and largely crystalline hafnia", "design": {"dopant": "Nd", "codopant": null, "share": 50}, "added_cations_1e14_per_cm2": {"Nd": 7.26}, "method": "Learned potentials made this structure. NEP89 quenched the two films, and PET-MAD relaxed them, and then, with every mass set to 25 u, melted the middle of the stack at 5000 K, held it at 3200 K for 4.5 ps, cooled it to 1400 K in 9 ps and then to 100 K, and relaxed it. r²SCAN in our DFT code at 500 eV (PAW, Γ point, dipole correction) then relaxed it for up to 12 steps, towards 0.12 eV/Å. Atoms tagged 0 stayed where the potentials put them, and those tagged 2 moved as one body. The undoped stacks' and crystalline oxides' values were calculated beforehand in our DFT code, with the same PAW files. A threshold shift is the vacuum step of a blank, which is the same stack with a layer of HfO₂, less this stack's. The learned potential is poor for open 4f shells, so it melted La in place of Nd, and only the DFT relaxation tells the two apart. There Nd is trivalent, with its 4f electrons held in the core, so their levels are left out of the gap.", "check_against_measurements": "This method missed its check: for six elements, differences between mean shifts were 0.32 V off, where 0.25 was allowed and predicting no change gives 0.44. That supports a large change's direction, and not its size. The other quantities are unchecked. No measured shift was compared for Nd.", "limits": "There is no silicon channel, gate metal or fixed charge, and the layer was put at the interface by hand. The potentials have no explicit long-range electrostatics. PET-MAD's energies favour large dipoles more than r²SCAN's do, so it probably exaggerates differences between layers. The slab's free faces can set its gap. The melt's height is fixed by an assumed volume for each oxide, which the added thickness mostly repeats.", "note": "This is one small glass. Its step scatters from glass to glass by 0.6 to 1.2 V, depending on the layer, so only the mean of many is a prediction. A state's shares are as our DFT code divides it among the atoms, and another division would give other shares.", "caution": "Some of these results are doubtful; see the notes after them.", "zero_of_the_shifts": "The blank only adds HfO₂ to HfO₂, which should shift nothing, yet its vacuum step lies 0.26 ± 0.05 V from that of the stack with no layer, for an unknown cause. So the zero of these shifts is unsure by about that much, and those from the blank were mostly more negative than the measured ones.", "threshold_shift_of_all_cells_V": {"mean": -0.508, "standard_error": 0.069, "cells": 127, "mean_from_the_stack_with_no_layer": -0.242}, "r2SCAN": {"vacuum_step_hafnia_less_silica_eV": 0.215, "slab_gap_eV": 3.99, "highest_filled_state_shares": {"Si": 0.0, "O": 0.95, "Hf": 0.04, "Nd": 0.0}, "lowest_empty_state_shares": {"Si": 0.26, "O": 0.7, "Hf": 0.01, "Nd": 0.03}, "threshold_shift_V": -1.741, "largest_force_left_eV_per_angstrom": 0.58, "dopants": {"Nd": {"effective_coordination_number": 6.06, "oxygen_bond_angstrom": 2.404, "share_of_its_oxygens_on_Si": 0.46, "share_of_its_oxygens_on_Hf": 0.54}}, "Si_O_Si_bridges": 44, "oxygens_on_one_Si": 9, "O_O_bonds": 0}, "structure_from_the_learned_potentials": {"cell_angstrom": [10.5, 10.5, 30.0], "elements": "Si Si O O Si O Si O Si Si O O O O O O Si O O Si O O Si O O O O O Si O O O O Si O O Si Si O O Si O Si Si O O Si Si O O O O O O Si O O O O O O O Si O O Si O Si Si O O Si O O O Hf Hf O Hf Hf O Hf Hf O O O O O O Hf O O O O O O O O O Hf Hf O O O Hf Hf O O O Hf O O O O Hf O Hf O O Hf Hf O Hf Hf Hf Hf O O O O O Hf O Hf O O O O O Hf O O O Hf Nd O O Nd Nd O O Nd O O Nd O Nd O O O Nd O O Nd", "tags": "10101111000111100010000110110000000110011110001110101001110001100001000111221222111212212211122122212112111212222121112212112121112222112121112211111111111111111111", "positions_angstrom": [[0.844, 2.096, 12.693], [3.743, 7.962, 6.463], [10.411, 6.228, 12.434], [6.683, 7.696, 8.358], [0.371, 5.106, 13.618], [1.238, 7.718, 9.884], [4.996, 9.377, 12.116], [2.727, 5.656, 9.594], [7.82, 4.75, 7.516], [2.595, 2.684, 7.792], [5.491, 1.182, 6.629], [0.555, 10.18, 9.686], [4.68, 5.873, 12.719], [5.442, 9.275, 16.394], [5.901, 9.978, 10.868], [7.615, 5.301, 9.034], [2.109, 6.927, 8.772], [10.08, 1.79, 8.628], [6.119, 6.921, 10.706], [6.416, 6.373, 9.242], [4.412, 10.348, 8.591], [3.906, 3.559, 8.111], [4.159, 0.345, 7.055], [1.042, 7.28, 18.847], [5.764, 8.19, 12.965], [9.396, 4.462, 7.352], [4.66, 0.26, 13.097], [4.234, 1.412, 10.769], [6.806, 7.455, 6.746], [1.114, 6.364, 7.64], [6.284, 1.548, 9.126], [2.072, 2.208, 9.228], [2.573, 7.153, 5.611], [4.028, 4.717, 9.232], [5.128, 5.672, 8.579], [2.513, 1.828, 12.778], [10.385, 8.684, 9.77], [6.64, 1.864, 7.56], [7.368, 5.939, 6.49], [0.283, 1.102, 13.777], [4.066, 1.632, 12.351], [0.473, 3.649, 12.948], [9.351, 7.502, 12.606], [9.496, 8.738, 6.818], [3.752, 9.564, 6.163], [1.523, 3.654, 7.119], [4.356, 8.168, 16.895], [0.714, 1.333, 9.683], [4.507, 4.179, 10.674], [0.493, 5.216, 5.423], [7.824, 6.957, 12.775], [6.892, 3.44, 7.283], [0.397, 1.805, 11.17], [9.544, 8.254, 8.379], [1.056, 6.641, 6.048], [9.596, 8.36, 11.179], [3.604, 8.874, 11.564], [2.866, 8.535, 16.371], [3.296, 7.754, 8.027], [2.926, 1.389, 6.902], [8.011, 1.134, 7.163], [9.869, 5.306, 14.852], [5.175, 4.37, 12.151], [10.473, 7.84, 5.866], [5.292, 7.533, 6.13], [9.605, 1.288, 7.134], [10.063, 10.273, 6.753], [5.229, 0.532, 9.824], [0.107, 3.94, 6.415], [7.954, 8.522, 6.276], [10.096, 2.412, 6.026], [6.286, 6.592, 12.287], [8.129, 4.057, 18.667], [8.719, 9.311, 20.524], [2.004, 4.1, 22.76], [8.724, 0.599, 24.142], [9.75, 4.031, 20.45], [4.722, 7.604, 22.567], [3.477, 0.601, 24.152], [6.138, 2.35, 23.041], [8.962, 7.649, 18.594], [1.958, 5.517, 19.293], [9.643, 0.666, 17.018], [9.974, 4.103, 22.556], [3.205, 0.643, 19.442], [9.973, 0.602, 22.56], [4.773, 2.354, 24.518], [5.522, 9.325, 20.944], [4.723, 0.604, 22.564], [0.89, 5.851, 23.042], [6.477, 7.784, 19.025], [9.509, 8.193, 14.06], [0.578, 2.342, 20.927], [9.972, 7.602, 22.557], [2.003, 7.603, 22.762], [2.966, 3.683, 19.891], [10.021, 2.353, 24.516], [7.581, 9.352, 24.566], [7.58, 5.847, 24.571], [7.248, 2.246, 19.029], [6.138, 9.351, 23.044], [1.8, 8.402, 13.85], [2.88, 4.888, 17.449], [2.33, 2.351, 24.577], [10.038, 7.589, 20.366], [9.961, 0.656, 20.477], [8.199, 9.555, 16.805], [2.331, 9.352, 24.576], [0.736, 9.374, 20.815], [3.475, 7.601, 24.154], [7.252, 0.601, 22.75], [4.723, 4.108, 22.566], [2.003, 0.601, 22.764], [3.515, 6.075, 20.448], [0.89, 2.35, 23.045], [5.819, 2.408, 20.832], [7.574, 6.076, 18.818], [6.087, 5.836, 20.968], [10.022, 9.347, 24.516], [8.727, 7.597, 24.143], [7.688, 9.328, 18.79], [7.58, 2.348, 24.565], [4.836, 0.617, 20.41], [4.969, 7.431, 20.339], [0.889, 9.35, 23.045], [4.823, 4.873, 16.952], [7.253, 4.101, 22.752], [10.372, 2.397, 16.509], [5.829, 3.669, 15.778], [4.938, 6.778, 16.238], [7.25, 7.599, 22.758], [3.475, 4.101, 24.153], [10.022, 5.848, 24.513], [8.726, 4.098, 24.141], [0.722, 5.797, 20.955], [6.136, 0.399, 18.864], [4.772, 5.852, 24.528], [8.781, 5.885, 20.452], [2.33, 5.852, 24.573], [4.779, 4.216, 20.282], [5.52, 5.454, 18.705], [8.554, 2.362, 20.613], [4.774, 9.353, 24.522], [6.136, 5.848, 23.049], [1.976, 2.496, 18.073], [1.809, 5.662, 14.079], [7.69, 1.876, 16.956], [8.471, 3.905, 16.129], [5.421, 1.343, 16.436], [0.505, 9.792, 16.38], [8.646, 0.688, 18.854], [7.296, 7.93, 15.411], [4.864, 2.954, 12.886], [0.432, 4.23, 18.846], [2.49, 7.048, 12.248], [7.656, 6.06, 16.765], [1.955, 9.392, 18.523], [5.287, 2.989, 18.399], [6.702, 4.874, 12.209], [4.049, 8.111, 18.536], [2.083, 0.006, 14.738], [3.173, 1.35, 16.364], [0.493, 0.7, 18.645], [0.796, 7.412, 15.604]]}, "structure_after_r2SCAN": {"cell_angstrom": [10.5, 10.5, 30.0], "elements": "Si Si O O Si O Si O Si Si O O O O O O Si O O Si O O Si O O O O O Si O O O O Si O O Si Si O O Si O Si Si O O Si Si O O O O O O Si O O O O O O O Si O O Si O Si Si O O Si O O O Hf Hf O Hf Hf O Hf Hf O O O O O O Hf O O O O O O O O O Hf Hf O O O Hf Hf O O O Hf O O O O Hf O Hf O O Hf Hf O Hf Hf Hf Hf O O O O O Hf O Hf O O O O O Hf O O O Hf Nd O O Nd Nd O O Nd O O Nd O Nd O O O Nd O O Nd", "tags": "10101111000111100010000110110000000110011110001110101001110001100001000111221222111212212211122122212112111212222121112212112121112222112121112211111111111111111111", "positions_angstrom": [[0.843, 1.974, 12.746], [3.743, 7.962, 6.463], [10.59, 6.114, 12.252], [6.683, 7.696, 8.358], [0.709, 4.988, 13.394], [1.288, 7.745, 9.879], [5.179, 9.4, 12.126], [2.716, 5.647, 9.568], [7.82, 4.75, 7.516], [2.595, 2.684, 7.792], [5.491, 1.182, 6.629], [0.573, 10.168, 9.637], [4.858, 5.921, 12.731], [5.698, 9.48, 15.803], [5.984, 9.999, 10.817], [7.615, 5.301, 9.034], [2.109, 6.927, 8.772], [10.08, 1.79, 8.628], [6.155, 6.962, 10.685], [6.416, 6.373, 9.242], [4.412, 10.348, 8.591], [3.906, 3.559, 8.111], [4.159, 0.345, 7.055], [1.633, 7.47, 18.104], [6.044, 8.242, 12.891], [9.396, 4.462, 7.352], [4.832, 0.336, 13.062], [4.227, 1.405, 10.733], [6.806, 7.455, 6.746], [1.114, 6.364, 7.64], [6.284, 1.548, 9.126], [2.072, 2.208, 9.228], [2.573, 7.153, 5.611], [4.028, 4.717, 9.232], [5.128, 5.672, 8.579], [2.526, 1.736, 12.738], [10.412, 8.675, 9.751], [6.64, 1.864, 7.56], [7.368, 5.939, 6.49], [0.346, 0.898, 13.809], [4.099, 1.649, 12.316], [0.284, 3.47, 13.025], [9.52, 7.368, 12.517], [9.496, 8.738, 6.818], [3.752, 9.564, 6.163], [1.523, 3.654, 7.119], [4.707, 8.291, 16.317], [0.717, 1.319, 9.686], [4.463, 4.223, 10.69], [0.493, 5.216, 5.423], [7.988, 6.781, 12.699], [6.892, 3.44, 7.283], [0.408, 1.711, 11.199], [9.544, 8.254, 8.379], [1.056, 6.641, 6.048], [9.626, 8.296, 11.122], [3.721, 8.938, 11.72], [3.188, 8.529, 15.84], [3.296, 7.754, 8.027], [2.926, 1.389, 6.902], [8.011, 1.134, 7.163], [10.481, 5.42, 14.751], [5.218, 4.386, 12.139], [10.473, 7.84, 5.866], [5.292, 7.533, 6.13], [9.605, 1.288, 7.134], [10.063, 10.273, 6.753], [5.24, 0.528, 9.816], [0.107, 3.94, 6.415], [7.954, 8.522, 6.276], [10.096, 2.412, 6.026], [6.427, 6.542, 12.228], [8.716, 4.204, 17.934], [9.394, 9.413, 19.768], [2.723, 4.271, 22.019], [9.442, 0.77, 23.401], [10.42, 4.201, 19.728], [5.441, 7.775, 21.826], [4.196, 0.772, 23.41], [6.856, 2.521, 22.3], [9.508, 7.708, 17.79], [2.653, 5.721, 18.582], [10.111, 0.877, 16.26], [10.693, 4.274, 21.815], [3.805, 0.861, 18.828], [10.692, 0.772, 21.819], [5.492, 2.525, 23.777], [6.312, 9.477, 20.164], [5.441, 0.775, 21.823], [1.609, 6.022, 22.301], [6.999, 7.923, 18.133], [9.635, 8.134, 13.911], [1.238, 2.524, 20.171], [10.69, 7.773, 21.816], [2.722, 7.774, 22.021], [3.564, 3.859, 19.174], [10.74, 2.524, 23.775], [8.3, 9.523, 23.825], [8.299, 6.018, 23.83], [7.85, 2.408, 18.32], [6.856, 9.522, 22.303], [1.77, 8.14, 13.664], [3.523, 4.994, 16.77], [3.049, 2.522, 23.836], [10.671, 7.729, 19.612], [10.561, 0.85, 19.743], [8.597, 9.738, 16.191], [3.05, 9.522, 23.835], [1.409, 9.537, 20.066], [4.194, 7.772, 23.412], [7.971, 0.772, 22.009], [5.442, 4.279, 21.825], [2.721, 0.772, 22.022], [4.153, 6.205, 19.874], [1.609, 2.521, 22.304], [6.466, 2.547, 20.089], [8.092, 6.178, 18.198], [6.831, 6.038, 20.206], [10.741, 9.518, 23.775], [9.445, 7.768, 23.402], [8.196, 9.502, 18.146], [8.298, 2.519, 23.824], [5.458, 0.761, 19.715], [5.586, 7.569, 19.612], [1.608, 9.521, 22.304], [5.469, 5.009, 16.276], [7.972, 4.272, 22.01], [10.799, 2.662, 15.986], [6.297, 3.695, 15.061], [5.356, 6.958, 15.655], [7.968, 7.77, 22.017], [4.194, 4.272, 23.412], [10.74, 6.019, 23.772], [9.444, 4.269, 23.4], [1.4, 5.995, 20.225], [6.666, 0.586, 18.105], [5.491, 6.022, 23.787], [9.438, 6.038, 19.74], [3.048, 6.022, 23.832], [5.358, 4.365, 19.606], [5.987, 5.647, 18.101], [9.199, 2.542, 19.895], [5.493, 9.524, 23.781], [6.854, 6.019, 22.308], [2.452, 2.696, 17.42], [2.288, 5.116, 13.366], [8.163, 1.96, 16.24], [8.802, 3.995, 15.441], [5.8, 1.434, 15.918], [0.92, 9.815, 16.016], [9.185, 0.839, 18.173], [7.51, 8.063, 15.045], [4.845, 2.978, 12.84], [1.078, 4.497, 18.135], [2.63, 6.962, 12.092], [7.819, 5.991, 16.129], [2.518, 9.702, 17.882], [5.898, 3.194, 17.676], [6.752, 4.816, 12.014], [4.496, 8.271, 17.967], [2.432, -0.271, 14.323], [3.502, 1.188, 15.906], [1.031, 0.959, 17.949], [0.807, 7.53, 15.667]]}, "notes_on_the_results": {"known_limit": "Where our DFT code holds a lanthanide's 4f shell in the core, it uses pslibrary's PAW files with an added f projector. That projector was set by agreement with VASP, so a repeat in VASP isn't wholly independent. "}, "run_times": ["melt and quench of 2 cells with the learned potential PET-MAD, 64 runs (164 atoms): 2,869 to 5,592 s each on 4 vCPUs (AMD EPYC, Intel Xeon).", "r²SCAN relaxation in our DFT code, 127 runs (164 atoms): 146 to 1,504 s each on 16 vCPUs (AMD EPYC, Intel Xeon).", "HSE06 single point in our DFT code, 4 runs (164 atoms): 504 to 680 s each on 16 vCPUs (AMD EPYC, Intel Xeon)."]}